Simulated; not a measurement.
{"formula": "Zr4SbN2S", "space_group": "P-6m2", "property": "plasma frequency and Fermi velocity", "method": {"name": "r²SCAN", "program": "The DFT code and BoltzTraP2 26.3.1", "known_error": "In our tests on 28 metals, its plasma frequencies missed the measured ones by 13% in the median and were mostly too high, most of all in the magnets Fe and FeSn, at 1.7 and 2.6 times the measured."}, "notes": ["BoltzTraP2 interpolated the bands from 160 irreducible k-points. The sums over the Fermi surface are at 300 K, without spin–orbit coupling. The plasma frequency is Drude's, unscreened. All electrons are taken to have one mean free path λ, which isn't calculated. Correlations that make electrons heavier are left out."], "values": {"plasma_frequency_eV": 3.83, "rms_fermi_velocity_1e5_m_per_s": 5.45, "resistivity_times_mean_free_path_1e-16_ohm_m2": 19.6, "lowest_plasma_frequency_eV": 3.0, "highest_plasma_frequency_eV": 4.18, "resistivity_times_mean_free_path_along_best_axis_1e-16_ohm_m2": 16.4, "resistivity_times_mean_free_path_along_worst_axis_1e-16_ohm_m2": 32.6}, "structure": {"cell": {"a": 3.447, "c": 12.599}, "sites": [["Zr", "2g", 0, 0, 0.3565], ["Zr", "2h", "1/3", "2/3", 0.1735], ["Sb", "1a", 0, 0, 0], ["N", "2i", "2/3", "1/3", 0.2656], ["S", "1d", "1/3", "2/3", 0.5]], "relaxed_in": "r²SCAN", "starting_structure": "a calculated one from the Open Quantum Materials Database"}, "ground_state": {"method": "r²SCAN", "program": "dft", "energy_above_hull_meV_per_atom": 110, "magnetic_order": "none"}, "notes_on_the_results": {"notes": ["The plasma frequency is 4.18 eV in the ab plane and 3.00 along c, with a root mean square of 3.83. On their own k-mesh, these sums have 0.31 states per eV and atom at the Fermi level.", "The resistivity times λ is 16.4 × 10⁻¹⁶ Ω m² in the ab plane and 32.6 along c, with a harmonic mean of 19.6."]}, "run_times": {"this_property": ["r²SCAN single point with band energies, 2 runs (8 atoms, 576 k-points): 21 s (bands at 160 k-points) and 31 s (bands at 72 k-points) on 4 vCPUs.", "r²SCAN single point with band energies (8 atoms, 576 k-points, bands at 320 k-points): 18 s on 16 vCPUs (Intel Xeon).", "BoltzTraP2, band interpolation and Boltzmann transport, 2 runs (8 atoms): 6 s (7 bands, 72 irreducible k-points) and 7 s (6 bands, 160 irreducible k-points) on 4 vCPUs (Intel Xeon).", "Together these used 9.1 vCPU-minutes."]}}